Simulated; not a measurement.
{"formula": "Mn4Zn5Ga2", "space_group": "P2/m", "property": "altermagnetism and spin splitting", "method": {"name": "r²SCAN", "program": "dft", "known_error": "Its classing of a given order agreed with a second analysis for all 137 antiferromagnets in our tests, so it is as sure as the calculated order and structure."}, "notes": ["The remaining notes are on the crystal's structure and ground state.", "r²SCAN can give a metal moments that are too large, or that the real one lacks, and can choose the wrong order.", "r²SCAN's large moments on Mn made several metals' volumes over 5% too large in our tests."], "values": {"is_altermagnet": false, "largest_spin_moment_within_a_sphere_μB": 3.71}, "structure": {"cell": {"a": 6.699, "b": 2.786, "c": 8.657, "beta": 95.5}, "sites": [["Mn", "2m", 0.2136, 0, 0.559], ["Mn", "2m", 0.3331, 0, 0.1071], ["Zn", "1b", 0, 0.5, 0], ["Zn", "2n", 0.0545, 0.5, 0.2972], ["Zn", "2n", 0.3102, 0.5, 0.8409], ["Ga", "2n", 0.435, 0.5, 0.3594]], "relaxed_in": "r²SCAN", "starting_structure": "a calculated one from the Alexandria database"}, "ground_state": {"method": "r²SCAN", "program": "dft", "energy_above_hull_meV_per_atom": 64, "magnetic_order": "antiferromagnetic"}, "notes_on_the_results": {"notes": ["In the calculated order, spins are parallel out to 3.04 Å, and opposed in all of the Mn1–Mn2 pairs at 3.99 Å and in 1/3 of the Mn1–Mn1 pairs at 4.06 Å. An element's sites are numbered as they come in the structure. The real crystal's pattern can be another.", "It isn't an altermagnet, since a translation takes one spin's atoms to the other's, which makes the two spins' bands the same at every k-point. None of the orders that were searched is one."]}}